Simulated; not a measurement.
{"formula": "Ca2LaFe2GaO8", "space_group": "Pm", "property": "refractive index and optical absorption", "method": {"name": "r²SCAN+U by independent particles, moved to HSE06's gap, without excitons, local fields, phonons or spin–orbit coupling", "program": "dft", "known_error": "We have no test on magnets, and in our tests on 54 other crystals with direct gaps over 1.2 eV, it missed the refractive index measured below the gap by 3% on average."}, "notes": ["In a magnet one shift for all transitions is crude, and those within an ion's own shell, which colour many such crystals, are missing. r²SCAN+U misplaces the f levels of La, so the transitions from or to them are unreliable.", "The onsets share the error of HSE06's gap. In our tests on 44 magnetic insulators of 3d metals, HSE06 missed the measured gap, mostly an edge of absorption, by 0.7 eV on average, and was usually too wide.", "The remaining notes are on the crystal's structure and ground state.", "In our tests on oxides, the gap in r²SCAN with a U missed measured ones by 0.5 eV on average, and was about as often too wide as too narrow.", "r²SCAN+U can choose the wrong magnetic order, or give one to a crystal that really has none."], "values": {"refractive_index_at_long_wavelengths": 2.03, "electronic_permittivity": 4.14, "refractive_index_at_589_nm": 2.09, "refractive_index_at_589_nm_by_polarisation": {"nearly perpendicular to the bc plane": 2.07, "at 7° from c": 2.08, "along b": 2.12}, "birefringence_at_long_wavelengths": 0.044, "birefringence_at_589_nm": 0.052, "abbe_number": 24, "onset_of_direct_absorption_at_1_per_μm_eV": 3.92, "onset_above_band_gap_eV": 0.45, "onset_of_direct_absorption_at_10_per_μm_eV": 4.37, "direct_absorption_at_589_nm_per_μm": 0, "efficiency_of_an_ideal_solar_cell_0.5_μm_thick_by_direct_absorption_percent": 0.3}, "structure": {"cell": {"a": 5.479, "b": 11.224, "c": 5.566, "beta": 90.05}, "sites": [["Ca", "2c", 0, 0.3144, 0], ["Ca", "2c", 0.5004, 0.3147, 0.455], ["La", "1a", 0.0538, 0, 0.9831], ["La", "1a", 0.5524, 0, 0.4699], ["Fe", "1b", 0.4763, 0.5, 0.9132], ["Fe", "1b", 0.9761, 0.5, 0.5423], ["Fe", "2c", 0.03, 0.177, 0.4871], ["Ga", "2c", 0.5304, 0.1757, 0.9699], ["O", "1a", 0.0254, 0, 0.5451], ["O", "1a", 0.5231, 0, 0.9033], ["O", "1b", 0.1323, 0.5, 0.8503], ["O", "1b", 0.6317, 0.5, 0.6048], ["O", "2c", 0.063, 0.3574, 0.4005], ["O", "2c", 0.2563, 0.2006, 0.7576], ["O", "2c", 0.3053, 0.1497, 0.2449], ["O", "2c", 0.5632, 0.3563, 0.0548], ["O", "2c", 0.7522, 0.2001, 0.7021], ["O", "2c", 0.801, 0.1494, 0.2027]], "relaxed_in": "r²SCAN+U (U = 2.5 eV on Fe)", "starting_structure": "a calculated one from the Materials Project"}, "ground_state": {"method": "r²SCAN+U", "program": "dft", "energy_above_hull_meV_per_atom": 23, "magnetic_order": "antiferromagnetic"}, "notes_on_the_results": {"notes": ["Every transition is moved up by 1.08 eV, which makes the least direct gap 3.56 eV, as in HSE06. The band gap in HSE06 is 3.47 eV, and without phonons nothing is absorbed between the two.", "The transition across r²SCAN+U's least direct gap is forbidden or nearly so: its Kane energy 2|p|²/m is under 0.01 eV. The first transition at that point whose mean Kane energy is 1 eV or more lies 1.87 eV higher.", "Direct absorption that is under 1 per μm, but can still matter in a thick piece, begins at the least direct gap of 3.56 eV.", "Some polarisation reaches 1 per μm at 3.74 eV, and at 4.10 eV all of them do, a spread of 0.35 eV. The first polarisation lies nearly perpendicular to the ab plane and the last at 5° from a, 85° apart. In between, the strongest absorption falls back to 1.3 per μm, at 3.87 eV.", "Up to 11 eV, the mean ε₂, smoothed by 0.1 eV, has peaks of 3.7 at 5.2 eV and 4.5 at 9.9 eV."]}, "run_times": {"this_property": ["HSE06 single point with band energies (56 atoms, 10 k-points, bands at 6 k-points, spin-polarised): 2.7 min on 32 vCPUs (AMD EPYC).", "r²SCAN+U single point with independent-particle optics (56 atoms, 64 k-points, 529 bands, k·p interpolation between the k-points, spin-polarised): 9.3 min on 16 vCPUs (AMD EPYC).", "r²SCAN+U single point with independent-particle optics (56 atoms, 64 k-points, 1 k-point for the optics, 204 empty bands, spin-polarised): 6.8 min on 16 vCPUs (AMD EPYC).", "Together these used 5.7 vCPU-hours."]}}